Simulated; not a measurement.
{"formula": "CoAsP", "space_group": "P2_1", "property": "orbital make-up of the electronic states", "method": {"name": "r²SCAN, with Löwdin's projections of the states", "program": "our DFT code", "known_error": "In our tests on 61 crystals, our DFT code and VASP agreed within 0.05 eV on a centre and 1 point on a share nine times in ten, but another choice of orbitals often changes a share by 10 to 60% of itself, and typically moves a centre by 0.1 eV, or by 0.3 for an early metal's d and 0.7 for a metal's p."}, "notes": ["Our DFT code projects the states on free atoms' orbitals, made orthogonal by Löwdin's method, and our own script averages over energy, so counts and shares are approximate.", "A shell's centre is the mean energy of the middle 80% of its filled states, over all its element's atoms, and its marks are the means around their 10% and 90% points. Its count includes its share of the bonds, so a formally empty shell has one too.", "Energies are from the valence-band top, and states are counted down to −12 eV, or −17 for As 4s, As 4p and P 3p. A shell may have gaps between its marks, so its centre is a mean and needn't be a level. Weight in a distant band can pull a mark far out, and the centre too.", "The shares of the highest filled and the lowest empty state are means over any states that are degenerate with them. Those within 0.3 eV can differ, since a flatter band nearby can outweigh that state.", "The rest of the states lies in shells that aren't named, such as most elements' outer s, or in no orbital, as between the atoms. Most metals' empty p shells aren't projected on, so their neighbours' counts and shares take in part of that weight.", "The remaining notes are on the crystal's structure and ground state.", "r²SCAN puts the magnetic metals Cr, Fe and Co too low in energy beside many of their compounds, so one that has been made can seem unstable, most of all where that element is among its competing phases."], "caution": "The crystal's structure or ground state is in some doubt; see the notes after the results.", "values": {"filled_shells": {"Co 3d": {"electrons_per_atom": 7.9, "centre_eV": -2.17, "lower_mark_eV": -4.3, "upper_mark_eV": -1.0}, "As 4s": {"electrons_per_atom": 1.7, "centre_eV": -11.13, "lower_mark_eV": -13.8, "upper_mark_eV": -5.7}, "As 4p": {"electrons_per_atom": 3.4, "centre_eV": -3.83, "lower_mark_eV": -8.7, "upper_mark_eV": -1.0}, "P 3p": {"electrons_per_atom": 3.5, "centre_eV": -3.9, "lower_mark_eV": -8.2, "upper_mark_eV": -1.2}}, "shares_within_0.3_eV_of_the_valence_band_top_percent": {"Co 3d": 37, "As 4p": 30, "P 3p": 23, "As 4s": 2, "the rest": 7}, "shares_within_0.3_eV_of_the_conduction_band_bottom_percent": {"Co 3d": 57, "As 4p": 21, "P 3p": 14, "As 4s": 3, "the rest": 5}, "shares_of_the_highest_filled_state_percent": {"Co 3d": 31, "As 4p": 29, "P 3p": 27, "As 4s": 2, "the rest": 11}, "shares_of_the_lowest_empty_state_percent": {"Co 3d": 68, "As 4p": 18, "P 3p": 8, "As 4s": 3, "the rest": 3}}, "structure": {"cell": {"a": 5.711, "b": 5.685, "c": 5.768, "beta": 115.26}, "sites": [["Co", "2a", 0.2199, 0, 0.4739], ["Co", "2a", 0.2375, 0.5028, 0.9556], ["As", "2a", 0.1601, 0.8756, 0.0712], ["As", "2a", 0.342, 0.3761, 0.3869], ["P", "2a", 0.1568, 0.6385, 0.5752], ["P", "2a", 0.3467, 0.1347, 0.8811]], "relaxed_in": "r²SCAN", "starting_structure": "a calculated one from the Alexandria database"}, "ground_state": {"method": "r²SCAN", "program": "our DFT code", "energy_above_hull_meV_per_atom": 30, "magnetic_order": "none"}, "notes_on_the_results": {"notes": ["The remaining notes are on the crystal's structure and ground state.", "The crystal lies 30 meV per atom above another structure of this formula, one from Alexandria in space group P2_1/c.", "In r²SCAN, a gap as narrow as this crystal's is often half the real one, or less."]}, "run_times": {"this_property": ["Our DFT code, r²SCAN single point with density of states (12 atoms, 180 k-points, 1,210-point k-mesh for the density of states): 42 s on 16 vCPUs (AMD EPYC)."]}}